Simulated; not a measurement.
{"formula": "Sr2PdPt4Si3", "space_group": "P-4m2", "property": "plasma frequency and Fermi velocity", "method": {"name": "r²SCAN", "program": "The DFT code and BoltzTraP2 26.3.1", "known_error": "In our tests on 28 metals, its plasma frequencies missed the measured ones by 13% in the median and were mostly too high, most of all in the magnets Fe and FeSn, at 1.7 and 2.6 times the measured."}, "notes": ["BoltzTraP2 interpolated the bands from 276 irreducible k-points. The sums over the Fermi surface are at 300 K, without spin–orbit coupling. The plasma frequency is Drude's, unscreened. All electrons are taken to have one mean free path λ, which isn't calculated. Correlations that make electrons heavier are left out."], "structure": {"cell": {"a": 4.315, "c": 10.08}, "sites": [["Sr", "2g", 0, 0.5, 0.2438], ["Pd", "1a", 0, 0, 0], ["Pt", "1c", 0.5, 0.5, 0.5], ["Pt", "1d", 0, 0, 0.5], ["Pt", "2g", 0, 0.5, 0.8528], ["Si", "1b", 0.5, 0.5, 0], ["Si", "2g", 0, 0.5, 0.6199]], "relaxed_in": "r²SCAN", "starting_structure": "a calculated one from the Alexandria database"}, "values": {"plasma_frequency_eV": 4.46, "rms_fermi_velocity_1e5_m_per_s": 5.37, "resistivity_times_mean_free_path_1e-16_ohm_m2": 13.7, "lowest_plasma_frequency_eV": 2.99, "highest_plasma_frequency_eV": 5.04, "resistivity_times_mean_free_path_along_best_axis_1e-16_ohm_m2": 11.1, "resistivity_times_mean_free_path_along_worst_axis_1e-16_ohm_m2": 26.2}, "ground_state": {"method": "r²SCAN", "program": "dft", "energy_above_hull_meV_per_atom": 109, "magnetic_order": "none"}, "notes_on_the_results": {"notes": ["The plasma frequency is 5.04 eV in the ab plane and 2.99 along c, with a root mean square of 4.46. On their own k-mesh, these sums have 0.50 states per eV and atom at the Fermi level.", "The resistivity times λ is 11.1 × 10⁻¹⁶ Ω m² in the ab plane and 26.2 along c, with a harmonic mean of 13.7."]}, "run_times": {"this_property": ["r²SCAN single point with band energies (10 atoms, 256 k-points, bands at 50 k-points): 18 s on 4 vCPUs (AMD EPYC).", "r²SCAN single point with band energies, 4 runs (10 atoms, 256 k-points): from 12 s (bands at 126 k-points) to 36 s (bands at 320 k-points) on 16 vCPUs (Intel Xeon), summing to 82 s.", "BoltzTraP2, band interpolation and Boltzmann transport, 3 runs (10 atoms, 8 bands): from 3 s (50 irreducible k-points) to 5 s (276 irreducible k-points) on 4 vCPUs (AMD EPYC), summing to 12 s.", "Together these used 24 vCPU-minutes."]}}